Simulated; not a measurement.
{"material": "amorphous Hf₄₀Ti₃₈Al₂₂ oxide", "family": "amorphous high-κ oxides", "design": {"base": "Hf", "second": "Al", "second_percent": 22, "third": "Ti", "third_percent": 38, "fourth": null, "fourth_percent": 0, "nitrogen": 0}, "nominal_atomic_percent": {"Al": 7.61, "Hf": 13.84, "O": 65.4, "Ti": 13.15}, "method": "One cell of this glass, which learned potentials quenched from the melt and DFT then relaxed. One cell's values scatter about the glass's. Springs kept the hot anions from pairing. So fast a quench leaves more disorder than a real glass has, and the composition may really crystallise or unmix. VASP then calculated the cells in r²SCAN+rVV10 at one k-point, without spin. A cell counts as relaxed if no force is over 0.15 eV/Å. A learned potential proposes how the ions follow a strain or a field, and directions in which it slides are pinned. That can leave one cell's modulus a fifth too high. The moduli are Voigt's averages, an upper bound. Neighbours are counted within 1.32 times the cation's usual distance to its three nearest anions, and their means are over the cations. The mean bond length averages each kind of bond's median. The formation energy is from the elements' crystals and molecules, whose runs had their own cutoff and k-meshes, with no correction. The electrons' responses are plain r²SCAN's. The spectrum is of independent electrons on a finer mesh, with the empty bands raised by HSE06's shift. Tauc's line is fitted where α is 30,000 to 200,000 per cm, and no gap is given where it ends well below the cells' lowest transitions. The index is at 633 nm, from ε∞ in a finite field, with that spectrum's dispersion.", "check_against_measurements": {"summary": "Against measurements on dense films and bulk glasses of oxides and oxynitrides, this method's mean error, and its root-mean-square error in a change, were: density 1% low and 5% (45 cases); Young's modulus 18% low and 21% (29 cases); index 1% high and 3% (34 cases); dielectric constant κ 3% low and 37% (76 cases); Tauc gap 13% low and 23% (31 cases, and 1 with no value). Over amorphous materials of all sorts, they were 1% high and 2% for 50 bond lengths, and 1% high and 13% for 53 coordination numbers. No formation energy or thermal conductivity was compared.", "properties": {"density": {"bar": "met", "least_change_taken_as_resolved": "12%"}, "Young's modulus": {"bar": "missed, with an error in a change of 21% (23% among films), against a bar of 11% and 64% for predicting no change", "least_change_taken_as_resolved": "26%"}, "refractive index": {"bar": "missed, with an error in a change of 4.1% among films, against a bar of 3.5% and 19% for predicting no change", "least_change_taken_as_resolved": "7%"}, "dielectric constant κ": {"bar": "missed, with an error in a change of 37% (45% among films), against a bar of 15% and 90% for predicting no change", "least_change_taken_as_resolved": "57%"}, "Tauc gap": {"bar": "missed, with an error in a change of 23%, against a bar of 9% and 39% for predicting no change", "least_change_taken_as_resolved": "26%"}, "mean bond length": {"bar": "missed, with an error in a change of 2.7% among films, against a bar of 2% and 22% for predicting no change", "least_change_taken_as_resolved": "4%"}, "mean coordination number": {"bar": "missed, with an error in a change of 13% (15% among films), against a bar of 10% and 69% for predicting no change", "least_change_taken_as_resolved": "17%"}}}, "atoms_in_the_cell": {"Al": 8, "Hf": 14, "O": 66, "Ti": 13}, "density_g_per_cm3": 6.416, "youngs_modulus_gpa": 144.417, "mean_coordination": 5.829, "mean_bond_length_angstrom": 2.002, "formation_energy_ev_per_atom": -3.469, "static_dielectric_constant": 20.024, "refractive_index": 2.152, "tauc_gap_ev": 4.088, "bulk_modulus_gpa": 108.411, "shear_modulus_gpa": 56.502, "electronic_dielectric_constant": 4.447, "hse06_gap_between_levels_at_gamma_ev": 4.141, "failures": [], "structure_from_the_learned_potential": {"cubic_cell_side_angstrom": 10.453, "positions_angstrom": {"Al": [[8.352, 4.667, 3.653], [0.947, 8.112, 8.467], [0.519, 4.67, 10.223], [8.105, 7.784, 3.84], [3.545, 4.74, 0.327], [2.93, 6.995, 4.78], [1.946, 1.017, 3.599], [1.37, 6.868, 1.697]], "Hf": [[9.788, 0.743, 8.737], [6.932, 1.984, 9.099], [9.674, 2.662, 5.826], [3.789, 7.629, 9.872], [3.102, 2.386, 5.867], [3.156, 5.548, 7.395], [7.869, 10.428, 6.154], [0.259, 9.067, 5.549], [5.344, 6.953, 2.694], [5.791, 7.445, 6.48], [4.257, 4.011, 3.23], [6.929, 1.566, 3.335], [2.741, 2.286, 9.008], [9.482, 1.705, 1.492]], "O": [[4.896, 3.284, 5.062], [4.109, 9.177, 8.601], [2.732, 3.937, 1.783], [1.099, 5.618, 2.991], [0.877, 1.887, 8.711], [1.439, 8.584, 1.995], [3.378, 1.04, 7.409], [7.568, 8.454, 6.945], [1.626, 9.187, 7.151], [4.011, 8.306, 3.775], [3.405, 0.551, 4.808], [9.821, 9.073, 8.919], [3.941, 5.906, 3.799], [8.677, 1.86, 10.09], [3.278, 3.547, 7.474], [5.063, 9.335, 6.085], [5.337, 0.286, 2.562], [1.038, 10.194, 4.315], [2.631, 2.801, 3.843], [6.288, 0.494, 4.914], [9.011, 6.268, 4.403], [3.631, 7.417, 6.376], [9.086, 7.764, 2.275], [7.688, 3.794, 5.168], [5.987, 2.681, 7.491], [7.92, 0.448, 2.031], [8.057, 3.06, 2.457], [10.102, 3.964, 4.029], [5.535, 2.747, 2.239], [0.144, 3.511, 1.068], [8.571, 1.399, 4.694], [4.484, 5.635, 9.385], [5.097, 5.464, 6.644], [9.823, 0.127, 6.718], [4.189, 2.917, 10.401], [7.632, 8.858, 0.129], [1.936, 8.756, 9.93], [8.407, 6.765, 9.251], [1.197, 7.449, 4.72], [8.772, 9.084, 4.827], [6.502, 7.211, 4.67], [2.229, 6.822, 8.577], [7.562, 0.064, 8.338], [6.746, 8.51, 2.747], [7.372, 5.258, 7.545], [2.147, 5.359, 5.662], [9.836, 4.572, 8.955], [4.925, 5.101, 1.51], [0.15, 0.354, 0.44], [5.875, 0.758, 0.051], [1.146, 2.221, 5.826], [8.592, 5.217, 1.834], [0.194, 6.318, 0.449], [3.104, 0.663, 10.221], [4.953, 8.346, 0.983], [0.517, 1.826, 2.844], [6.821, 6.269, 0.639], [10.043, 4.661, 6.345], [10.314, 7.152, 7.275], [6.776, 3.891, 10.037], [5.972, 7.469, 8.661], [2.134, 4.269, 9.677], [2.89, 6.457, 0.877], [8.61, 2.168, 7.512], [6.538, 5.161, 3.224], [2.827, 0.581, 2.114]], "Ti": [[8.78, 6.775, 0.891], [6.254, 3.986, 6.302], [4.327, 1.357, 0.979], [8.003, 8.579, 8.775], [3.459, 9.641, 7.1], [1.722, 9.946, 0.878], [0.315, 5.69, 4.862], [6.46, 9.589, 1.256], [6.523, 5.805, 9.245], [9.276, 5.665, 7.727], [6.805, 4.405, 1.434], [1.111, 3.677, 2.659], [4.742, 9.944, 4.242]]}}, "structure_relaxed_by_dft": {"cubic_cell_side_angstrom": 10.437, "positions_angstrom": {"Al": [[8.359, 4.647, 3.643], [0.962, 8.115, 8.478], [0.495, 4.653, 10.198], [8.092, 7.75, 3.842], [3.541, 4.738, 0.315], [2.93, 6.99, 4.768], [1.958, 1.0, 3.603], [1.376, 6.85, 1.69]], "Hf": [[9.772, 0.748, 8.743], [6.927, 1.994, 9.063], [9.651, 2.628, 5.836], [3.816, 7.628, 9.843], [3.108, 2.377, 5.85], [3.146, 5.539, 7.394], [7.835, 10.377, 6.132], [0.261, 9.055, 5.573], [5.315, 6.949, 2.679], [5.789, 7.396, 6.478], [4.257, 3.998, 3.204], [6.909, 1.588, 3.355], [2.728, 2.297, 8.985], [9.461, 1.687, 1.499]], "O": [[4.907, 3.252, 5.023], [4.126, 9.211, 8.602], [2.731, 3.921, 1.764], [1.094, 5.595, 2.973], [0.855, 1.918, 8.701], [1.409, 8.566, 1.999], [3.386, 1.051, 7.407], [7.562, 8.405, 6.948], [1.637, 9.189, 7.159], [3.99, 8.291, 3.774], [3.413, 0.536, 4.81], [9.81, 9.062, 8.904], [3.924, 5.883, 3.788], [8.643, 1.844, 10.095], [3.253, 3.546, 7.448], [5.088, 9.301, 6.086], [5.328, 0.298, 2.575], [1.057, 10.165, 4.332], [2.639, 2.781, 3.829], [6.261, 0.515, 4.929], [9.0, 6.241, 4.391], [3.631, 7.399, 6.368], [9.065, 7.755, 2.273], [7.687, 3.763, 5.145], [5.958, 2.702, 7.468], [7.898, 0.451, 2.053], [8.061, 3.058, 2.462], [10.1, 3.934, 4.027], [5.545, 2.75, 2.204], [0.145, 3.494, 1.064], [8.547, 1.375, 4.695], [4.47, 5.611, 9.354], [5.057, 5.431, 6.6], [9.785, 0.169, 6.707], [4.192, 2.925, 10.355], [7.618, 8.835, 0.143], [1.954, 8.767, 9.919], [8.365, 6.759, 9.226], [1.19, 7.434, 4.718], [8.756, 9.045, 4.842], [6.494, 7.169, 4.663], [2.237, 6.832, 8.573], [7.538, 0.059, 8.312], [6.726, 8.496, 2.766], [7.332, 5.32, 7.484], [2.128, 5.345, 5.65], [9.785, 4.58, 8.934], [4.918, 5.098, 1.499], [0.144, 0.344, 0.435], [5.889, 0.764, 0.061], [1.153, 2.217, 5.817], [8.584, 5.213, 1.824], [0.199, 6.31, 0.435], [3.095, 0.683, 10.203], [4.945, 8.347, 0.995], [0.53, 1.802, 2.838], [6.807, 6.271, 0.637], [10.015, 4.647, 6.33], [10.311, 7.153, 7.272], [6.778, 3.91, 9.997], [5.902, 7.45, 8.655], [2.121, 4.28, 9.653], [2.904, 6.462, 0.873], [8.575, 2.195, 7.545], [6.528, 5.132, 3.206], [2.829, 0.576, 2.112]], "Ti": [[8.764, 6.776, 0.883], [6.237, 3.984, 6.262], [4.326, 1.36, 0.96], [7.986, 8.585, 8.762], [3.475, 9.64, 7.094], [1.721, 9.927, 0.894], [0.342, 5.66, 4.849], [6.465, 9.592, 1.276], [6.521, 5.784, 9.234], [9.256, 5.678, 7.688], [6.797, 4.394, 1.433], [1.117, 3.642, 2.655], [4.753, 9.918, 4.244]]}}, "run_times": ["melt and quench on the learned potential PET-MAD-S 1.6 (with VASP's single points, to correct its pressure), 6 runs (96 to 104 atoms): 5,300 to 8,952 s each on 4 vCPUs (AMD EPYC).", "r²SCAN+rVV10 relaxation in VASP, 6 runs (96 to 104 atoms): 266 to 1,797 s each on 16 vCPUs (AMD EPYC, Intel Xeon).", "r²SCAN response to a field in VASP, 4 runs (101 to 104 atoms): 833 to 1,946 s each on 16 vCPUs (AMD EPYC, Intel Xeon).", "r²SCAN+rVV10 force constants in VASP, 4 runs (101 to 104 atoms): 355 to 1,675 s each on 16 vCPUs (AMD EPYC).", "r²SCAN+rVV10 elastic constants in VASP, 6 runs (96 to 104 atoms): 1,195 to 2,532 s each on 16 vCPUs (AMD EPYC).", "HSE06 levels in VASP, 4 runs (101 to 104 atoms): 175 to 386 s each on 16 vCPUs (AMD EPYC, Intel Xeon).", "r²SCAN optical spectrum in VASP, 4 runs (101 to 104 atoms): 768 to 999 s each on 16 vCPUs (AMD EPYC, Intel Xeon)."]}